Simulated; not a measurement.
{"material": "amorphous SiO₂/largely crystalline HfO₂ with an oxide layer of 75% C and 25% La", "family": "dipole layers between amorphous silica and largely crystalline hafnia", "design": {"dopant": "La", "codopant": "C", "share": 75}, "added_cations_1e14_per_cm2": {"C": 5.44, "La": 1.81}, "method": "Learned potentials made this structure. NEP89 quenched the two films, and PET-MAD relaxed them, and then, with every mass set to 25 u, melted the middle of the stack at 5000 K, held it at 3200 K for 4.5 ps, cooled it to 1400 K in 9 ps and then to 100 K, and relaxed it. r²SCAN at 500 eV (PAW, Γ point, dipole correction) then relaxed it for up to 12 steps, towards 0.12 eV/Å. Atoms tagged 0 stayed where the potentials put them, and those tagged 2 moved as one body. The undoped stacks' and crystalline oxides' values were calculated beforehand in the DFT code, with the same PAW files. A threshold shift is the vacuum step of a blank, which is the same stack with a layer of HfO₂, less this stack's. In trials with C alone, no chain of bonds joined the silica to the hafnia in 12 of 16 cells. The shift of such a cell is that of two separate faces with the oxide between them, and not of a bonded gate stack. About half of the carbon was free CO₂.", "check_against_measurements": "This method missed its check: for six elements, differences between mean shifts were 0.32 V off, where 0.25 was allowed and predicting no change gives 0.44. That supports a large change's direction, and not its size. The other quantities are unchecked.", "limits": "There is no silicon channel, gate metal or fixed charge, and the layer was put at the interface by hand. The potentials have no explicit long-range electrostatics. PET-MAD's energies favour large dipoles more than r²SCAN's do, so it probably exaggerates differences between layers. The slab's free faces can set its gap. The melt's height is fixed by an assumed volume for each oxide, which the added thickness mostly repeats.", "note": "This is one small glass. Its step scatters from glass to glass by 0.6 to 1.2 V, depending on the layer, so only the mean of many is a prediction. A state's shares are as the DFT code divides it among the atoms, and another division would give other shares.", "zero_of_the_shifts": "The blank only adds HfO₂ to HfO₂, which should shift nothing, yet its vacuum step lies 0.26 ± 0.05 V from that of the stack with no layer, for an unknown cause. So the zero of these shifts is unsure by about that much, and those from the blank were mostly more negative than the measured ones.", "r2SCAN": {"vacuum_step_hafnia_less_silica_eV": 0.228, "slab_gap_eV": 3.772, "highest_filled_state_shares": {"O": 0.95, "Si": 0.0, "Hf": 0.02, "C": 0.01, "La": 0.01}, "lowest_empty_state_shares": {"O": 0.68, "Si": 0.29, "Hf": 0.0, "C": 0.02, "La": 0.02}, "threshold_shift_V": -1.93, "largest_force_left_eV_per_angstrom": 0.11, "dopants": {"C": {"effective_coordination_number": 2.28, "oxygen_bond_angstrom": 1.202, "share_of_its_oxygens_on_Si": 0.0, "share_of_its_oxygens_on_Hf": 0.36}, "La": {"effective_coordination_number": 4.36, "oxygen_bond_angstrom": 2.341, "share_of_its_oxygens_on_Si": 0.29, "share_of_its_oxygens_on_Hf": 0.57}}, "Si_O_Si_bridges": 47, "oxygens_on_one_Si": 2, "O_O_bonds": 0}, "structure_from_the_learned_potentials": {"cell_angstrom": [10.5, 10.5, 30.0], "elements": "O O O O O Si Si Si Si O Si Si O O O O O O O O Si Si O O Si Si O O O O Si O O Si Si O O Si O O Si Si Si Si O Si O O O O O O Si Si O O O Si O O O O O Si O O O O O Si O O Hf O Hf Hf Hf Hf O O O O O O O O O O O Hf O O O O O O O O O O O O O O Hf Hf Hf O O O O O Hf Hf Hf O O O O O Hf Hf Hf Hf Hf Hf O Hf O Hf Hf O O O O O Hf Hf O O Hf O O O O O O C La O O O La C C O O O O C O C O O C O O", "tags": "01101001111001001110010101100011110000111111101110000111000000000011100122111121112121122122212112121221121221212121121212212222112211112122211211111111111111111111111", "positions_angstrom": [[1.5, 6.109, 8.575], [1.009, 4.144, 11.069], [0.308, 0.416, 17.225], [9.453, 1.032, 5.248], [8.763, 6.08, 14.911], [4.208, 8.184, 6.253], [9.647, 2.476, 6.043], [8.244, 5.19, 13.678], [0.76, 8.242, 11.403], [4.141, 9.608, 10.769], [6.83, 4.183, 9.452], [3.072, 6.487, 8.442], [7.533, 4.379, 7.944], [9.291, 4.768, 12.452], [8.498, 3.562, 5.629], [2.8, 2.696, 7.567], [2.023, 1.724, 9.696], [0.329, 6.775, 12.004], [5.116, 7.421, 11.83], [9.347, 2.106, 7.606], [7.524, 4.675, 6.358], [10.36, 5.322, 11.367], [7.769, 8.031, 7.687], [3.256, 2.796, 11.573], [6.704, 9.218, 7.716], [0.13, 6.842, 8.922], [7.012, 5.957, 12.905], [3.265, 4.152, 5.483], [8.193, 6.123, 5.973], [9.105, 8.671, 5.447], [1.693, 2.638, 11.009], [5.958, 2.513, 12.1], [9.406, 0.53, 9.74], [7.188, 1.847, 11.207], [9.963, 10.041, 5.759], [0.976, 9.902, 5.24], [5.645, 8.907, 6.532], [2.952, 1.328, 8.432], [6.402, 0.632, 10.49], [10.437, 9.62, 11.828], [5.928, 5.993, 11.723], [3.791, 8.033, 11.072], [9.886, 0.591, 11.302], [4.76, 3.389, 11.322], [9.802, 5.782, 9.872], [2.338, 2.895, 6.01], [8.467, 1.169, 12.01], [3.584, 6.904, 9.922], [6.699, 5.594, 10.3], [3.351, 7.867, 7.606], [0.69, 3.065, 5.878], [9.98, 10.101, 7.382], [4.397, 5.188, 6.121], [5.203, 10.32, 9.793], [5.901, 9.058, 9.09], [4.78, 4.862, 11.97], [5.934, 4.643, 5.918], [2.359, 10.478, 5.855], [3.961, 5.355, 7.689], [3.424, 9.337, 5.433], [2.252, 0.192, 7.487], [2.692, 1.472, 5.26], [4.458, 0.77, 8.695], [8.807, 7.499, 6.58], [10.143, 7.243, 7.443], [4.354, 6.725, 5.506], [0.476, 8.166, 9.798], [7.74, 3.018, 10.198], [5.3, 3.521, 9.751], [9.003, 0.622, 8.163], [7.481, 0.161, 7.733], [2.347, 8.281, 11.797], [3.999, 5.019, 24.331], [5.149, 3.268, 24.756], [8.282, 8.517, 20.614], [5.809, 3.096, 19.195], [0.338, 6.805, 19.401], [0.331, 10.266, 19.349], [10.399, 3.278, 24.76], [4.492, 1.463, 19.024], [4.089, 6.701, 20.748], [1.638, 3.3, 21.09], [2.707, 3.276, 24.707], [9.483, 5.107, 18.835], [5.47, 5.02, 22.942], [9.418, 3.349, 20.802], [4.404, 8.586, 19.071], [5.469, 8.521, 22.94], [10.396, 10.277, 24.755], [5.591, 10.252, 19.513], [7.954, 10.275, 24.706], [7.996, 8.525, 22.748], [5.47, 1.523, 22.937], [6.965, 1.377, 19.131], [2.705, 10.273, 24.703], [9.39, 10.218, 20.888], [1.527, 5.029, 19.136], [2.749, 1.528, 22.748], [1.633, 8.475, 19.076], [2.747, 8.527, 22.743], [6.605, 3.332, 17.249], [5.146, 10.272, 24.752], [5.144, 6.77, 24.755], [9.66, 8.514, 19.029], [5.621, 6.893, 19.421], [1.335, 10.278, 23.23], [3.061, 1.591, 20.588], [7.998, 5.024, 22.75], [10.395, 6.774, 24.756], [6.896, 8.534, 19.131], [7.953, 6.778, 24.706], [2.351, 2.773, 14.672], [6.588, 3.272, 23.23], [8.296, 1.497, 20.663], [1.338, 3.278, 23.232], [1.595, 10.23, 21.035], [6.852, 6.815, 21.098], [7.999, 1.527, 22.749], [6.853, 10.25, 21.116], [7.956, 3.275, 24.707], [2.906, 5.017, 20.604], [3.997, 8.521, 24.328], [9.248, 8.525, 24.334], [8.26, 5.025, 20.63], [6.584, 6.772, 23.231], [9.251, 5.024, 24.334], [2.703, 6.777, 24.699], [4.003, 1.521, 24.331], [1.567, 6.796, 21.073], [0.363, 3.205, 19.32], [6.586, 10.273, 23.23], [0.219, 8.527, 22.944], [4.165, 3.436, 20.509], [6.872, 3.208, 21.0], [9.399, 6.743, 20.843], [6.828, 5.089, 19.211], [9.251, 1.527, 24.335], [2.963, 8.549, 20.589], [0.221, 1.53, 22.944], [2.748, 5.022, 22.746], [1.333, 6.776, 23.227], [9.671, 1.491, 19.23], [4.124, 10.298, 20.912], [0.219, 5.026, 22.942], [4.351, 5.246, 18.53], [0.296, 6.707, 16.939], [0.617, 8.116, 15.127], [3.394, 2.37, 14.925], [7.955, 5.231, 16.93], [4.441, 1.904, 15.162], [7.789, 8.727, 12.582], [0.15, 2.694, 17.221], [7.116, 2.005, 15.493], [10.26, 1.508, 16.849], [0.447, 7.411, 16.015], [4.201, 5.02, 16.277], [9.247, 1.449, 16.044], [5.611, 10.147, 16.946], [1.673, 1.57, 19.21], [4.828, 9.478, 16.389], [6.804, 10.045, 14.212], [4.688, 5.532, 17.256], [7.696, 3.845, 14.45], [0.559, 1.665, 11.692], [7.306, 9.381, 13.388], [5.691, 6.436, 17.238], [4.062, 8.85, 15.812]]}, "structure_after_r2SCAN": {"cell_angstrom": [10.5, 10.5, 30.0], "elements": "O O O O O Si Si Si Si O Si Si O O O O O O O O Si Si O O Si Si O O O O Si O O Si Si O O Si O O Si Si Si Si O Si O O O O O O Si Si O O O Si O O O O O Si O O O O O Si O O Hf O Hf Hf Hf Hf O O O O O O O O O O O Hf O O O O O O O O O O O O O O Hf Hf Hf O O O O O Hf Hf Hf O O O O O Hf Hf Hf Hf Hf Hf O Hf O Hf Hf O O O O O Hf Hf O O Hf O O O O O O C La O O O La C C O O O O C O C O O C O O", "tags": "01101001111001001110010101100011110000111111101110000111000000000011100122111121112121122122212112121221121221212121121212212222112211112122211211111111111111111111111", "positions_angstrom": [[1.5, 6.109, 8.575], [1.063, 4.141, 10.962], [0.218, 0.444, 16.624], [9.453, 1.032, 5.248], [8.964, 6.078, 14.563], [4.208, 8.184, 6.253], [9.647, 2.476, 6.043], [8.3, 5.19, 13.424], [0.737, 8.237, 11.393], [4.13, 9.608, 10.759], [6.799, 4.177, 9.431], [3.072, 6.487, 8.442], [7.533, 4.379, 7.944], [9.277, 4.672, 12.201], [8.498, 3.562, 5.629], [2.8, 2.696, 7.567], [2.035, 1.693, 9.699], [0.334, 6.734, 11.919], [5.078, 7.421, 11.814], [9.347, 2.106, 7.606], [7.524, 4.675, 6.358], [10.394, 5.295, 11.244], [7.769, 8.031, 7.687], [3.26, 2.782, 11.573], [6.704, 9.218, 7.716], [0.138, 6.859, 8.907], [7.076, 6.035, 12.731], [3.265, 4.152, 5.483], [8.193, 6.123, 5.973], [9.105, 8.671, 5.447], [1.703, 2.627, 10.995], [5.959, 2.485, 12.099], [9.404, 0.539, 9.734], [7.188, 1.846, 11.18], [9.963, 10.041, 5.759], [0.976, 9.902, 5.24], [5.645, 8.907, 6.532], [2.952, 1.328, 8.432], [6.398, 0.624, 10.479], [10.425, 9.622, 11.811], [5.905, 6.011, 11.656], [3.76, 8.04, 11.071], [9.882, 0.596, 11.303], [4.76, 3.375, 11.326], [9.796, 5.771, 9.78], [2.338, 2.895, 6.01], [8.457, 1.174, 11.988], [3.572, 6.907, 9.918], [6.621, 5.613, 10.201], [3.351, 7.867, 7.606], [0.69, 3.065, 5.878], [9.98, 10.101, 7.382], [4.397, 5.188, 6.121], [5.196, 10.315, 9.789], [5.896, 9.055, 9.084], [4.803, 4.849, 11.961], [5.934, 4.643, 5.918], [2.359, 10.478, 5.855], [3.961, 5.355, 7.689], [3.424, 9.337, 5.433], [2.252, 0.192, 7.487], [2.692, 1.472, 5.26], [4.458, 0.77, 8.695], [8.807, 7.499, 6.58], [10.143, 7.243, 7.443], [4.354, 6.725, 5.506], [0.467, 8.183, 9.781], [7.717, 3.019, 10.173], [5.283, 3.488, 9.748], [9.003, 0.622, 8.163], [7.481, 0.161, 7.733], [2.32, 8.29, 11.782], [4.167, 4.99, 23.746], [5.317, 3.239, 24.17], [8.449, 8.488, 20.024], [5.91, 3.065, 18.674], [0.511, 6.793, 18.837], [0.473, 10.257, 18.757], [10.567, 3.249, 24.174], [4.63, 1.42, 18.452], [4.263, 6.66, 20.145], [1.784, 3.253, 20.488], [2.875, 3.246, 24.121], [9.678, 5.084, 18.299], [5.637, 4.99, 22.357], [9.572, 3.344, 20.241], [4.564, 8.546, 18.481], [5.636, 8.492, 22.354], [10.563, 10.248, 24.169], [5.752, 10.222, 18.94], [8.121, 10.246, 24.12], [8.163, 8.496, 22.163], [5.638, 1.493, 22.352], [7.112, 1.354, 18.559], [2.872, 10.243, 24.117], [9.564, 10.176, 20.297], [1.7, 5.008, 18.55], [2.916, 1.498, 22.162], [1.795, 8.473, 18.499], [2.914, 8.497, 22.157], [6.554, 3.25, 16.703], [5.314, 10.242, 24.167], [5.312, 6.74, 24.169], [9.814, 8.472, 18.44], [5.788, 6.856, 18.827], [1.502, 10.248, 22.644], [3.179, 1.536, 19.985], [8.165, 4.994, 22.165], [10.563, 6.745, 24.17], [7.052, 8.507, 18.54], [8.12, 6.749, 24.12], [2.152, 3.418, 14.481], [6.756, 3.242, 22.645], [8.437, 1.469, 20.1], [1.505, 3.249, 22.646], [1.773, 10.251, 20.425], [7.023, 6.781, 20.499], [8.167, 1.498, 22.164], [7.027, 10.218, 20.529], [8.124, 3.246, 24.122], [3.067, 4.986, 20.019], [4.165, 8.491, 23.743], [9.415, 8.495, 23.748], [8.43, 5.012, 20.08], [6.751, 6.742, 22.645], [9.418, 4.995, 23.749], [2.871, 6.747, 24.113], [4.17, 1.492, 23.745], [1.749, 6.775, 20.482], [0.497, 3.198, 18.753], [6.753, 10.244, 22.644], [0.386, 8.497, 22.358], [4.301, 3.388, 19.963], [7.027, 3.18, 20.443], [9.58, 6.725, 20.283], [7.009, 5.028, 18.642], [9.419, 1.498, 23.749], [3.134, 8.517, 19.999], [0.388, 1.501, 22.358], [2.916, 4.992, 22.16], [1.5, 6.746, 22.642], [9.849, 1.481, 18.731], [4.294, 10.255, 20.33], [0.386, 4.996, 22.356], [4.519, 5.157, 17.967], [0.584, 6.762, 16.395], [0.754, 8.196, 14.58], [3.154, 2.881, 14.662], [8.161, 5.024, 16.473], [4.144, 2.269, 14.788], [7.733, 8.692, 11.935], [-0.058, 2.711, 16.649], [6.889, 1.948, 14.994], [10.086, 1.504, 16.296], [0.65, 7.484, 15.476], [4.258, 5.06, 15.712], [9.018, 1.401, 15.562], [5.54, 10.089, 16.324], [1.834, 1.563, 18.543], [4.706, 9.348, 15.943], [6.587, 9.821, 13.604], [4.819, 5.496, 16.692], [7.7, 3.879, 14.169], [0.553, 1.677, 11.677], [7.163, 9.241, 12.771], [5.835, 6.367, 16.671], [3.894, 8.669, 15.498]]}, "run_times": ["melt and quench of 2 cells with the learned potential PET-MAD, 64 runs (167 atoms): 2,798 to 6,594 s each on 4 vCPUs (AMD EPYC, Intel Xeon).", "r²SCAN relaxation, 121 runs (167 atoms): 194 to 1,022 s each on 16 vCPUs (AMD EPYC, Intel Xeon).", "HSE06 single point, 4 runs (167 atoms): 457 to 934 s each on 16 vCPUs (AMD EPYC, Intel Xeon)."]}